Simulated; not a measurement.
{"formula": "PdAu6Al2", "space_group": "C2/m", "property": "Bader charges", "method": {"name": "r²SCAN, with Bader's analysis of the density", "program": "our DFT code", "known_error": "In our tests on over 100 crystals, our DFT code's and VASP's mean charges of an element differed by 0.01 e in the median, and by about 0.3 e at most, in perchlorates, where our DFT code's match a calculation with all the electrons."}, "notes": ["Sites are numbered by element in the order of the structure's list, and are given only where an element's atoms differ by 0.05 e or more.", "A Bader charge is not an oxidation state: in a salt it's usually smaller, and in an alloy it also counts how the atoms share the space.", "Our own script averages the atoms' charges, and gives any maximum of the density on a bond between two like atoms of a non-metal or metalloid to those atoms.", "Electrons between the atoms, as in an electride, count as an atom's unless the density has a maximum there.", "The values leave out spin–orbit coupling."], "caution": "The crystal's structure or ground state is in some doubt; see the notes after the results.", "structure": {"cell": {"a": 12.209, "b": 3.874, "c": 9.211, "beta": 136}, "sites": [["Pd", "2a", 0, 0, 0], ["Au", "4i", 0.0516, 0, 0.3571], ["Au", "4i", 0.3367, 0, 0.3311], ["Au", "4i", 0.3373, 0, 0.0085], ["Al", "4i", 0.3432, 0, 0.7158]], "relaxed_in": "r²SCAN", "starting_structure": "a calculated one from the Alexandria database"}, "values": {"mean_charges_e": {"Pd": -0.57, "Au": -0.57, "Al": 1.99}, "charges_of_unlike_sites_e": {"Au1": -0.88, "Au2": -0.41, "Au3": -0.41}, "mean_basin_volumes_Å3": {"Pd": 16.8, "Au": 20.3, "Al": 6.2}}, "ground_state": {"method": "r²SCAN", "program": "our DFT code", "energy_above_hull_meV_per_atom": 26, "magnetic_order": "none"}, "notes_on_the_results": {"notes": ["The remaining notes are on the crystal's structure and ground state.", "The crystal's relaxation moved far from the starting structure."]}, "run_times": {"this_property": ["Our DFT code, r²SCAN single point with Bader charges (9 atoms, 648 k-points): 14 s on 16 vCPUs (AMD EPYC)."]}}